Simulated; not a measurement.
{"formula": "CdS", "space_group": "F-43m", "property": "sound speeds, the Debye temperature, and rough estimates of the thermal conductivity", "method": {"name": "Christoffel's equation for sound, starting from the crystal as relaxed in optB88-vdW", "program": "VASP 6.6.1", "run_in": "optB88-vdW", "by_quantity": ["Debye temperature, longitudinal speed of sound, transverse speed of sound: optB88-vdW, from the elastic constants"], "in_general": "The elastic constants, from strained cells in the ground state's own method, give the speeds and the Debye temperature. Cahill's model gives the conductivity of a glass, and Slack's formula a rough one for the crystal, with no scattering calculated and the anharmonicity guessed from Poisson's ratio. In our test on 51 measured crystals, with r²SCAN's elastic constants, Slack's was typically off by a factor of 2.6, either way. The ground state's own program gives the stresses. Our own scripts fit the elastic constants to them, and apply the published formulas."}, "structure": {"cell": {"a": 5.904}, "sites": [["Cd", "4a", 0, 0, 0], ["S", "4c", 0.25, 0.25, 0.25]], "relaxed_in": "optB88-vdW", "starting_structure": "a measured one from the Crystallography Open Database"}, "values": {"longitudinal_sound_speed_of_a_polycrystal_in_km/s": 4.08, "shear_sound_speed_of_a_polycrystal_in_km/s": 1.84, "Debye_mean_of_the_sound_speeds_in_km/s": 2.04, "highest_sound_speed_in_any_direction_in_km/s": 4.35, "lowest_sound_speed_in_any_direction_in_km/s": 1.35, "acoustic_impedance_of_a_polycrystal_in_MRayl": 19.0, "Debye_temperature_from_the_elastic_constants_in_K": 206, "least_lattice_thermal_conductivity_at_300_K_by_Cahill's_model_in_W/(m_K)": 0.47, "lattice_thermal_conductivity_at_300_K_by_Slack's_formula_in_W/(m_K)": 2.1}, "notes_on_the_results": {"notes": ["Sound, from the elastic constants by VASP's optB88-vdW: in a polycrystal 4.08 km/s lengthwise and 1.84 in shear, from a bulk modulus of 56.5 GPa, a shear modulus of 15.8 GPa and a density of 4.66 g/cm³. Its acoustic impedance is 19.0 MRayl.", "The three waves' speeds in km/s are 3.81, 2.26 and 2.26 along a. Over all directions they range from 1.35 to 4.35.", "Debye temperature: 206 K, from a mean speed of 2.04 km/s, which is over the single crystal's directions and weights the slowest waves most.", "Cahill's model gives 0.47 W/(m K) at 300 K for the conductivity that its lattice would have as a glass, which is roughly the least that it could have.", "Slack's formula gives 2.1 W/(m K) at 300 K, for 2 atoms in the primitive cell and a Grüneisen parameter of 2.33, which is only guessed from Poisson's ratio, 0.37. No scattering of phonons was calculated."]}, "run_times": {"this_calculation": ["The learned potential PET-OMat, finite-difference Hessian to precondition DFT's relaxation, 2 runs (2 atoms): 9 s each on 4 vCPUs (AMD EPYC).", "VASP, optB88-vdW relaxation in a fixed cell for the elastic constants, 2 runs (2 atoms, 1,024 k-points, 2 steps): 37 to 57 s each on 16 vCPUs (AMD EPYC).", "Together these used 26 vCPU-minutes."]}}